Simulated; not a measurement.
{"formula": "Zr4NbGa3", "space_group": "I4/mcm", "property": "magnetic moments under pressure", "method": {"name": "r²SCAN, from cells of slightly less and more volume with the shape and atoms relaxed, at 0 K", "program": "dft", "known_error": "In our tests of r²SCAN on three strongly magnetic metals, the net moment's fall with pressure was within 12% of the measured one in two of them, but three times too small in YFe₂, and in 29 crystals whose d ln m/d ln V was 1 or more, another meta-GGA found no magnetic order in half, and typically differed by a factor of two in the rest."}, "caution": "The crystal's structure or ground state is in some doubt; see the notes after the results.", "structure": {"cell": {"a": 10.781, "c": 5.317}, "sites": [["Zr", "16k", 0.0811, 0.2212, 0], ["Nb", "4b", 0, 0.5, 0.25], ["Ga", "4a", 0, 0, 0.25], ["Ga", "8h", 0.1581, 0.6581, 0]], "relaxed_in": "r²SCAN", "starting_structure": "a calculated one from the Materials Project"}, "values": {"log_moment_slope_with_log_volume": 1.69, "hydrostatic_bulk_modulus_GPa": 122}, "ground_state": {"method": "r²SCAN", "program": "dft", "energy_above_hull_meV_per_atom": 1, "magnetic_order": "antiferromagnetic", "kind_of_order_is_decided_in_this_method": false}, "notes_on_the_results": {"notes": ["With 2% less and more volume (steps of 0.02 in ln V), and the shape and atoms relaxed, in the same magnetic order, the pressure changes by +2.53 and −2.33 GPa, which is a bulk modulus of 122 GPa. Each 1% of volume changes a by 0.29% and c by 0.43%.", "The integral of the spin density's size, which is 0.31 μB per atom, changes by −3.34% when squeezed and by +3.43% when stretched, so d ln m/d ln V is 1.69.", "The remaining notes are on the crystal's structure and ground state.", "The magnetic order is undecided, since the lowest states are too close to rank with confidence. DFT often gives a metal weak moments that the real one lacks, so this one's may not be real."]}, "run_times": {"this_property": ["r²SCAN relaxation in a fixed cell, 7 runs (32 atoms, 160 k-points, spin-polarised): from 36 s to 61 s (both of those: 2 steps) on 16 vCPUs (AMD EPYC), summing to 6.3 min."]}}